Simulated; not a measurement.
{"formula": "Zr5Si3", "space_group": "P6_3/mcm", "property": "an error bar on a formation energy", "method": {"name": "BEEF-vdW's ensemble, starting from the crystal as relaxed in r²SCAN", "program": "VASP 6.6.1", "settings": {"compare": "elements"}, "run_in": "BEEF-vdW", "as_run": ["Energies in BEEF-vdW, by VASP. Each spread is one standard deviation over its ensemble of functionals, with the structures and densities held.", "The crystal was relaxed again in BEEF-vdW, without spin, as its ground state had no moments, and its volume fell by 0.1%."], "by_quantity": ["formation energy: BEEF-vdW, with its ensemble's spread"], "in_general": "The crystal, its elements and competing phases are relaxed in BEEF-vdW, a trained functional with an ensemble of variants (Wellendorff et al., 2012). Of our 124 nonmagnetic compounds, 65% had a measured enthalpy within one spread. BEEF-vdW's formation enthalpies were 0.18 eV per atom too shallow for insulators, 0.12 for carbides, nitrides and borides, and about right for intermetallics. The spread misses errors that all variants share, as in NiO. VASP gives the energies, their parts, forces and stresses, and ASE makes the ensemble's members from the parts. Our own scripts step the structures to their minima, take differences between phases, and work out the members' spread and shares."}, "notes": ["Energies in BEEF-vdW, by VASP. Each spread is one standard deviation over its ensemble of functionals, with the structures and densities held.", "It wasn't set against any competing phase."], "structure": {"cell": {"a": 7.997, "c": 5.573}, "sites": [["Zr", "4d", "1/3", "2/3", 0], ["Zr", "6g", 0.2543, 0, 0.25], ["Si", "6g", 0.6112, 0, 0.25]], "relaxed_in": "r²SCAN", "starting_structure": "a measured one from the Crystallography Open Database"}, "values": {"formation_energy_in_BEEF-vdW_in_eV_per_atom": -0.817, "spread_of_the_formation_energy_over_BEEF-vdW's_ensemble_in_eV_per_atom": 0.135}, "notes_on_the_results": {"notes": ["The crystal was relaxed again in BEEF-vdW, without spin, as its ground state had no moments, and its volume fell by 0.1%.", "Formation energy: −0.817 eV per atom, with a spread of 0.135, from hcp Zr (space group P6_3/mmc) and Si (space group Fd-3m)."], "on_the_method": {"uncertainty_of_the_calculation": {"formation energy": "0.14 eV per atom"}}}, "run_times": {"this_calculation": ["VASP, BEEF-vdW single point, 2 runs (16 atoms): 50 s (36 k-points, light settings) and 2.1 min (175 k-points) on 32 vCPUs (AMD EPYC).", "The learned potential PET-OMat, finite-difference Hessian to precondition DFT's relaxation, 2 runs (16 atoms): 9 to 10 s each on 4 vCPUs (Intel Xeon).", "VASP, BEEF-vdW relaxation, 2 runs (16 atoms): 4.5 min (175 k-points, 3 steps) and 4.5 min (96 k-points, 4 steps) on 32 vCPUs (AMD EPYC).", "VASP, BEEF-vdW single point with its error ensemble (16 atoms, 175 k-points): 66 s on 32 vCPUs (Intel Xeon).", "VASP, BEEF-vdW single point with its error ensemble, 2 runs (2 atoms): 25 s (8×8×8 k-mesh) and 27 s (3,179 k-points) on 16 vCPUs (AMD EPYC).", "Together these used 7.2 vCPU-hours."]}}